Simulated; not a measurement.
{"formula": "Cs2K2CdSb2", "space_group": "R-3m", "property": "electric field gradients and quadrupole couplings", "method": {"name": "r²SCAN+rVV10", "program": "dft", "known_error": "In our tests on 74 crystals, 83 quadrupole couplings of various elements lay typically 10% from the measured ones, and within 25% four times in five, though small ones can be far off."}, "notes": ["The gradients are for atoms at rest. Vzz is the tensor's principal value of largest size. A coupling is the size of eQVzz/h, for the isotope's tabulated quadrupole moment Q (Stone, IAEA, INDC(NDS)-0833, 2021).", "Spin–orbit coupling is left out, which can move the gradients at and beside Sb. In our tests it moved some heavy elements' by next to nothing, and Bi's in Bi₂Se₃ by over half.", "The remaining notes are on the crystal's structure and ground state.", "Without spin–orbit coupling, a narrow gap in r²SCAN+rVV10 of a compound of Sb, Te, Hg or Tl can be too wide as well as too narrow."], "structure": {"cell": {"a": 6.138, "c": 31.842}, "sites": [["Cs", "6c", 0, 0, 0.2046], ["K", "6c", 0, 0, 0.3827], ["Cd", "3a", 0, 0, 0], ["Sb", "6c", 0, 0, 0.0831]], "relaxed_in": "r²SCAN+rVV10", "starting_structure": "a calculated one from the Open Quantum Materials Database"}, "values": {"sites": {"Cs": {"Vzz_1e21_V_per_m2": 0.025, "asymmetry": 0.0, "isotope": "133Cs", "quadrupole_coupling_size_MHz": 0.0021, "highest_NQR_line_MHz": 0.0004}, "K": {"Vzz_1e21_V_per_m2": 2.64, "asymmetry": 0.0, "isotope": "39K", "quadrupole_coupling_size_MHz": 3.86, "highest_NQR_line_MHz": 1.93}, "Cd": {"Vzz_1e21_V_per_m2": -27.5, "asymmetry": 0.0}, "Sb": {"Vzz_1e21_V_per_m2": 15.7, "asymmetry": 0.0, "Vzz_axis": "along c (towards a neighbouring Cd)", "isotope": "121Sb", "quadrupole_coupling_size_MHz": 207, "highest_NQR_line_MHz": 62.0}}}, "ground_state": {"method": "r²SCAN+rVV10", "program": "dft", "energy_above_hull_meV_per_atom": 32, "magnetic_order": "none"}, "notes_on_the_results": {"notes": ["By Löwdin's projections, Sb's p orbital along the axis of Vzz holds 1.31 electrons, and the two across it 1.51 each on average. These counts move charge from anions to cations, so they compare only between sites with like neighbours, and to about 0.03 electron. In our tests an imbalance of under 0.2 electron followed the gradient poorly."]}, "run_times": {"this_property": ["r²SCAN+rVV10 single point with electric field gradients (7 atoms, 108 k-points): 29 s on 4 vCPUs (Intel Xeon).", "r²SCAN+rVV10 single point (7 atoms, 108 k-points): 34 s on 4 vCPUs (Intel Xeon).", "Together these used 4.2 vCPU-minutes."]}}